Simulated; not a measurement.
{"formula": "Cs2BaNpF8", "space_group": "I-4m2", "property": "electric field gradients and quadrupole couplings", "method": {"name": "r²SCAN+U (U = 1 eV on Np)", "program": "dft", "known_error": "In our tests on 74 crystals, none a known magnet or with a U, 83 quadrupole couplings lay typically 10% from the measured ones, but small ones can be far off, and in four salts with nearly degenerate d orbitals Fe's Mössbauer splittings were mostly 1.6 to 3 times too large."}, "notes": ["The gradients are for atoms at rest. Vzz is the tensor's principal value of largest size. A coupling is the size of eQVzz/h, for the isotope's tabulated quadrupole moment Q (Stone, IAEA, INDC(NDS)-0833, 2021). A site's number counts its element's sites in the structure's order.", "Spin–orbit coupling is left out, which can move the gradients at and beside Np. In our tests it moved some heavy elements' by next to nothing, and Bi's in Bi₂Se₃ by over half.", "The gradients are those of the magnetic state, whose order, uneven filling of the orbitals or slight distortion can give a site a gradient or an asymmetry that the structure's symmetry forbids. Where it makes a site's atoms differ, the largest is given. An NQR line leaves out the hyperfine field of that order, which would split it.", "The remaining notes are on the crystal's structure and ground state.", "The ground state's moments on neptunium are the spins alone, without the orbital moments that spin–orbit coupling brings. The real moments on neptunium, and their order, may be quite different, or they may vanish.", "With spin–orbit coupling a gap in r²SCAN+U is usually too narrow, so it needn't be nearer the real one than the gap without.", "r²SCAN+U can choose the wrong magnetic order, or give one to a crystal that really has none."], "caution": "The crystal's structure or ground state is in some doubt; see the notes after the results.", "structure": {"cell": {"a": 6.47, "c": 11.642}, "sites": [["Cs", "2a", 0, 0, 0], ["Cs", "2c", 0, 0.5, 0.25], ["Ba", "2b", 0, 0, 0.5], ["Np", "2d", 0, 0.5, 0.75], ["F", "16j", 0.1935, 0.2837, 0.6364]], "relaxed_in": "r²SCAN+U (U = 1 eV on Np)", "starting_structure": "a calculated one from the Alexandria database"}, "values": {"sites": {"Cs1": {"Vzz_1e21_V_per_m2": 2.83, "asymmetry": 0.0, "isotope": "133Cs", "quadrupole_coupling_size_MHz": 0.235, "highest_NQR_line_MHz": 0.05}, "Cs2": {"Vzz_1e21_V_per_m2": 13.2, "asymmetry": 0.0, "isotope": "133Cs", "quadrupole_coupling_size_MHz": 1.09, "highest_NQR_line_MHz": 0.234}, "Ba": {"Vzz_1e21_V_per_m2": -0.42, "asymmetry": 0.0, "Vzz_axis": "along c", "isotope": "137Ba", "quadrupole_coupling_size_MHz": 2.39, "highest_NQR_line_MHz": 1.2}, "Np": {"Vzz_1e21_V_per_m2": null}, "F": {"Vzz_1e21_V_per_m2": 4.73, "asymmetry": 0.13}}}, "ground_state": {"method": "r²SCAN+U", "program": "dft", "energy_above_hull_meV_per_atom": 25, "magnetic_order": "ferromagnetic", "kind_of_order_is_decided_in_this_method": false}, "notes_on_the_results": {"notes": ["In 10²¹ V/m², Vzz comes out as +1.27 (asymmetry 0.00) at Np. That isn't given as a value, since the f shell may be partly filled, and this calculation can't be relied on for which of its orbitals are filled.", "The remaining notes are on the crystal's structure and ground state.", "The magnetic order is undecided, since the lowest states are too close to rank with confidence.", "The electrons with a U may settle in several states, and this is the lowest that a search found in this cell."]}, "run_times": {"this_property": ["r²SCAN+U single point with electric field gradients (12 atoms, 200 k-points, spin-polarised): 64 s on 4 vCPUs (Intel Xeon)."]}}